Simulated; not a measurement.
{"formula": "TlPu2S6", "space_group": "Immm", "property": "magnetic ground state among collinear orders", "method": {"name": "r²SCAN", "program": "dft", "known_error": "On compounds of Ce, Yb and the actinides in our tests, it told rightly whether a magnet has a net moment or is an antiferromagnet in 29 of 41, and gave moments to 30 of 43 that have no magnetic order."}, "notes": ["The moments are spins alone, and a site's is that within a sphere whose radius is about 0.4 of its atom's shortest bond.", "A label such as S1 counts that element's sites, in the structure's order.", "The values with spin–orbit coupling rest on a further run, with no atom moved and the spins started along c. All the others leave it out. A small change in an actinide's spin doesn't show that the coupling matters little.", "The polarisation is averaged over about 0.1 eV.", "A partly filled 5f shell has several states in r²SCAN, and a calculation can end in one that is up to 0.1 eV per atom above the lowest, with another gap and another ranking of the magnetic orders.", "The moments on plutonium are the spins alone, without the orbital moment, which opposes the spin and is usually as large or larger. The real moments on plutonium, and their order, may be quite different, or they may vanish. With five 5f electrons plutonium's real moment is about 1 μB at most, and with six it is zero, so a larger spin here doesn't mean a larger real moment.", "r²SCAN can give a metal moments that are too large, or that the real one lacks, and can choose the wrong order."], "caution": "Some of these results are doubtful; see the notes after them.", "values": {"magnetic_order": "ferromagnetic", "kind_of_order_is_decided_in_this_method": false, "net_moment_μB_per_formula_unit": 9.0, "magnetisation_T": 0.47, "site_moments_μB": {"Pu": 4.43, "S1": -0.11, "S2": -0.05}, "spin_polarisation_at_fermi_level_percent": 100, "whole_band_gap_of_the_insulating_spin_eV": 1.97, "with_spin_orbit": {"sizes_of_spin_moments_μB": {"Pu": 4.22}, "net_spin_moment_μB_per_formula_unit": 8.68}, "without_it_on_the_same_k_points": {"sizes_of_spin_moments_μB": {"Pu": 4.43}, "net_spin_moment_μB_per_formula_unit": 9.0}, "list_of_orders": [{"order": "spins opposed in none of the Pu–Pu pairs at 4.05 Å, none at 4.28 Å, none at 5.46 Å and all at 7.56 Å", "energy_meV_per_magnetic_atom": -0.4}, {"order": "parallel spins", "energy_meV_per_magnetic_atom": 0}, {"order": "spins opposed in none of the Pu–Pu pairs at 4.05 Å, all at 4.28 Å, none at 5.46 Å and all at 7.56 Å", "energy_meV_per_magnetic_atom": 3.4}, {"order": "spins opposed in none of the Pu–Pu pairs at 4.05 Å, all at 4.28 Å, none at 5.46 Å and none at 7.56 Å", "energy_meV_per_magnetic_atom": 3.9}, {"order": "spins opposed in none of the Pu–Pu pairs at 4.05 Å, half at 4.28 Å, all at 5.46 Å and none at 7.56 Å", "energy_meV_per_magnetic_atom": 4.6}]}, "structure": {"cell": {"a": 4.046, "b": 5.457, "c": 20.328}, "sites": [["Tl", "2a", 0, 0, 0], ["Pu", "4j", 0.5, 0, 0.3141], ["S", "4i", 0, 0, 0.2209], ["S", "8l", 0, 0.1895, 0.3981]], "relaxed_in": "r²SCAN", "starting_structure": "a guess, made by putting other elements into another crystal's structure, and relaxing or resizing it with learned potentials"}, "ground_state": {"method": "r²SCAN", "program": "dft", "energy_above_hull_meV_per_atom": 0}, "notes_on_the_results": {"notes": ["By their coarse meshes of k-points, the list's energies can be several meV off.", "The magnetic order is undecided, since the lowest states are too close to rank with confidence. One of them has opposed spins and no net moment, and the values are for another. The pairs that S bridges at over 140° are Pu–S–Pu at 5.46 Å (151°).", "No state is clearly lower than this one, of those found from 11 collinear starts. The list's distances and energies, per Pu, are from rougher runs with fewer k-points, on the structure relaxed from parallel spins. With the full k-points, and relaxed only where that promised a gain, the best other state lies 0.2 meV per Pu lower. That is so slight that parallel spins are shown by convention. The list leaves out further states, from +4.6 up.", "It is a half-metal, with its gap in the minority spin. r²SCAN puts the filled 5f levels of plutonium too high and the empty ones too low, which can close a gap, and then makes its magnetic order and spin polarisation unreliable."]}}